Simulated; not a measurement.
{"formula": "Be2BrCl3", "space_group": "Cm", "property": "Bader charges", "method": {"name": "r²SCAN+rVV10, with Bader's analysis of the density", "program": "our DFT code", "known_error": "In our tests on over 100 crystals, our DFT code's and VASP's mean charges of an element differed by 0.01 e in the median, and by about 0.3 e at most, in perchlorates, where our DFT code's match a calculation with all the electrons."}, "notes": ["A Bader charge is not an oxidation state: in a salt it's usually smaller, and in an alloy it also counts how the atoms share the space.", "Our own script averages the atoms' charges, and gives any maximum of the density on a bond between two like atoms of a non-metal or metalloid to those atoms.", "The remaining notes are on the crystal's structure and ground state.", "The gap of a halide in r²SCAN+rVV10 is typically 25 to 35% too narrow, by our tests."], "structure": {"cell": {"a": 11.196, "b": 5.278, "c": 5.258, "beta": 117.31}, "sites": [["Be", "4b", 0, 0.2463, 0], ["Br", "2a", 0.3759, 0, 0.6478], ["Cl", "2a", 0.1111, 0, 0.9007], ["Cl", "2a", 0.6098, 0, 0.3085], ["Cl", "2a", 0.8921, 0, 0.1089]], "relaxed_in": "r²SCAN+rVV10", "starting_structure": "a calculated one from the Open Quantum Materials Database"}, "values": {"mean_charges_e": {"Be": 1.72, "Br": -0.82, "Cl": -0.87}, "mean_basin_volumes_Å3": {"Be": 1.9, "Br": 37.5, "Cl": 32.2}}, "ground_state": {"method": "r²SCAN+rVV10", "program": "our DFT code", "energy_above_hull_meV_per_atom": 14, "magnetic_order": "none"}, "run_times": {"this_property": ["Our DFT code, r²SCAN+rVV10 single point with Bader charges (6 atoms, 288 k-points): 19 s on 4 vCPUs (Intel Xeon)."]}}